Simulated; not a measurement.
{"formula": "CsBa2Ta3O10", "space_group": "P4/mmm", "property": "point defect", "of": {"defect": "Ta vacancy", "site": ["Ta", "1d", 0.5, 0.5, 0.5]}, "method": {"name": "r²SCAN supercell at one k-point, searched from several starting structures in PBEsol, corrected for its size, and set against HSE06's band edges", "program": "VASP 6.6.1, with our DFT code for the band edges and the permittivity, and pydefect 0.10.1 for the correction", "known_error": "This sort of defect wasn't checked systematically, but donors' levels deeper than 0.1 eV were 0.4 eV from measured ones on average, and anion vacancies' 0.6 eV, and localised holes were up to 0.8 eV too deep; formation energies were 0.5 eV off for Schottky and Frenkel pairs, nearly all in halides, and a like calculation of neutral oxygen vacancies was 0.8 eV off."}, "notes": ["Charges from +1 to −5 were calculated, in a supercell of 128 atoms whose images lie 11.2 Å apart. There, at one mean-value k-point, away from Γ, VASP relaxed 52 defect structures with PBEsol, and then, with r²SCAN, the best at each charge that the defect held. A relaxation stops, often at its first step in the second functional, once it is predicted to gain under 4 meV more in the first or 8 meV in the second, and that gain is counted. One that runs out of steps may have up to 50 meV left. The size correction (after Kumagai and Oba) uses a static permittivity of 15 to 35 by axis.", "Only the nearest neighbours are listed, so longer bonds may be left out. In such a compound of Ta, HSE06's gap may be too wide as well as too narrow, and the levels' depths err with it. The edges' error also passes into the formation energies of charged states, and of those with a shallow or localised carrier.", "The remaining notes are on the crystal's structure and ground state.", "The gap in r²SCAN is typically 20 to 30% too narrow, by our tests."], "caution": "Some of these results are doubtful; see the notes after them.", "structure": {"cell": {"a": 3.963, "c": 15.901}, "sites": [["Cs", "1a", 0, 0, 0], ["Ba", "2g", 0, 0, 0.3566], ["Ta", "1d", 0.5, 0.5, 0.5], ["Ta", "2h", 0.5, 0.5, 0.2109], ["O", "2e", 0, 0.5, 0.5], ["O", "2h", 0.5, 0.5, 0.1001], ["O", "2h", 0.5, 0.5, 0.376], ["O", "4i", 0, 0.5, 0.2357]], "relaxed_in": "r²SCAN", "starting_structure": "a calculated one, made by putting other elements into a structure from the Materials Project or the Crystallography Open Database and relaxing it with the learned potential PET-OMat"}, "values": {"host_band_gap_eV": 3.38, "stable_charges": null, "transition_levels": [{"charges": "0/-1", "above_valence_band_eV": null, "below_conduction_band_eV": null}, {"charges": "-1/-4", "above_valence_band_eV": 1.37, "below_conduction_band_eV": 2.01}, {"charges": "-4/-5", "above_valence_band_eV": 1.6, "below_conduction_band_eV": 1.78, "kind": "hole localised at the defect"}], "formation_energy_with_fermi_level_at_valence_band_top_eV": {"0": null, "-1": 8.79, "-2": 10.19, "-3": 12.03, "-4": 12.91, "-5": 14.51}, "formation_energy_with_fermi_level_in_mid_gap_eV": 6.06, "growth_for_these_energies": {"favours_the_defect": "most", "chemical_potentials_from_elements_at_0_K_eV": {"Ta": -8.74}, "in_equilibrium_with": ["O₂ gas at 1000 K and 1 bar", "solid Ba₅Ta₄O₁₅ from the Materials Project", "solid Cs₂BaTa₂O₇ from Alexandria"]}, "opposite_growth": {"chemical_potentials_from_elements_at_0_K_eV": {"Ta": 0.0}, "in_equilibrium_with": ["elemental Ta"], "adds_to_formation_energy_eV": 8.74}, "unpaired_electrons": {"-1": 0, "-4": 1, "-5": 0}, "capture_of_a_carrier": {"charge_before": -4, "captures": "electron", "zero_phonon_line_eV": 1.78, "relaxation_energy_eV": 1.28, "mean_phonon_energy_meV": 54, "huang_rhys_factor": 23.8, "classical_barrier_to_nonradiative_capture_eV": 0.05, "emission_peak_if_radiative_eV": null, "emission_width_at_300_K_eV": null}}, "ground_state": {"method": "r²SCAN", "program": "our DFT code", "energy_above_hull_meV_per_atom": 0, "magnetic_order": "none"}, "notes_on_the_results": {"notes": ["Aligned by the mean electrostatic potential, HSE06's valence-band top lies 0.73 eV below r²SCAN's, and its conduction-band bottom 0.22 eV above r²SCAN's, whose gap is 2.43 eV with the supercell's settings. These values leave out spin–orbit coupling, which hardly changes the ground state's gap. Unless it is said below, a deep level stays put while those edges move, so its depth changes by that edge's shift.", "The level (0/−1) isn't settled: at a charge of 0, its hole might trap itself in so polar a crystal, and no distortion that would trap it was calculated. The level (−1/−4) takes more than one electron at once (negative U), and there the charge −2 lies 0.02 eV higher and −3 lies 0.49 eV higher. At the level (−4/−5) the hole is localised on a single O (one with 4 Ba and 1 Ta neighbours). Its energy is taken from the orbital that it empties, in the distorted cell with that orbital filled, since r²SCAN would spread it out, and moves with the valence-band top from r²SCAN to HSE06.", "At a charge of −5, its 6 nearest O (at first 1.98 Å away) move by 0.1 to 0.6 Å outwards. At a charge of −1, one O atom nearby moves 1.7 Å, and then has 2 O at 1.47 Å. At a charge of +1, one O atom nearby moves 1.8 Å, into the empty site, and then has 2 O at 1.39 to 1.63 Å, while one other O atom moves 1.2 Å, and 4 atoms have between them formed 2 O–O bonds of 1.39 Å. At a charge of −4 the defect has the localised hole. 73% of its orbital is on one O, with 10% on another O nearby. The first O's bond to Ta, of 2.03 Å, lengthens by 0.20 Å, and its 4 bonds to Ba, of 2.66 Å, lengthen by between 0.01 and 0.13 Å.", "At a charge of −3 it or the atoms near it can rearrange, but the best such structure that was found misses being stable by 0.49 eV where it comes nearest: one O atom nearby moves 3.1 Å, into the empty site, and then has 1 O at 1.45 Å.", "At a charge of −4 the defect can capture an electron from the conduction-band bottom, which frees 1.78 eV. The atoms then move, by 3.9 amu^½ Å in mass-weighted distance, and give 1.28 eV to phonons, so the emission peaks at 0.50 eV. Of that relaxation, 0.36 eV is the correction for the cell's size, mostly for the ions' polarisation beyond it. The motion and its forces are only those within the cell. By the forces that set off that motion, the phonons' mean energy is 54 meV, and so the Huang–Rhys factor is 24. That makes the band 0.62 eV wide at half its height in the cold, and 0.70 eV at 300 K. The two states' parabolas cross 0.05 eV up, which is the classical barrier to capture without light. Any error in HSE06's gap passes into these energies. Stiff modes rule the phonons' mean energy, so the Huang–Rhys factor is a lower bound. By these energies so much of what the capture frees goes to phonons that it would hardly give light, so its peak and width are only for information. In our tests in GaN, this method's emission peaks were 0.15 to 0.9 eV too low.", "At a charge of 0 at least one starting structure didn't settle, or rearranged the whole cell, and is left out. It didn't settle on every site, so a lower one may have been missed. At a charge of −3 or above, the vacancy's holes can bond the anions around it in many ways. So further starting structures brought those anions together, or moved one towards the empty site. The most promising new structures, if any, were also relaxed in r²SCAN, and count where it finds them clearly lower. A still lower one isn't ruled out. At a charge of −5 the correction for the cell's size is 1.1 eV. It takes the charge as a point, and hasn't been tested here at so high a charge, so what rests on that state is less sure than usual.", "These further numbers aren't settled. A state at a charge of 0 isn't counted, since this method can't put a further, loosely held hole on the same footing as the trapped first one. If it is counted, then by r²SCAN's own states, at +1, 0, −1, −2, −3, −4 and −5, without the trapped one, (+1/0) lies 1.21 eV above the valence-band top, and (0/−1) lies 1.35 eV above the valence-band top.", "At a charge of +1, but for the move of the valence-band top to HSE06's, holes are bound hardly more deeply than in the perfect crystal, if at all, and may lie on the host. So that charge isn't counted. By this method a hole also traps itself in the perfect crystal, by 0.51 eV, so no more than the rest of its depth binds it to the defect. Whether a charge more positive than 0 is stable isn't known, since that turns on an energy that this method can't give.", "These numbers aren't settled, and are only for information. The charges that came out stable are +1, −1, −4 and −5. With the Fermi level at the valence-band top, the formation energy came out at 6.24 eV at a charge of +1 and 8.76 eV or less at 0. A bound isn't a run's energy, but that of the next charge with a weakly bound carrier added. Counted from the valence-band top, the runs put the level (+1/−1) at 1.28 eV.", "O₂ is taken as no richer than at 1000 K and 1 bar, and all else is at 0 K. With the Fermi level less than 0.48 eV below the conduction-band bottom its energy is below zero, so it would form until it had pushed the Fermi level back."]}, "run_times": {"this_property": ["Our DFT code, HSE06 single point with band energies (16 atoms, 36 k-points, bands at 3 k-points): 77 s on 16 vCPUs (Intel Xeon).", "Our DFT code, r²SCAN single point with band energies (16 atoms, 98 k-points, bands at 4 k-points): 19 s on 4 vCPUs (Intel Xeon).", "Our DFT code, r²SCAN DFPT Γ-point phonons, permittivity and Born charges with their ground state (16 atoms, 64 k-points, further k-points of its own for the field's response): 50 s on 16 vCPUs (Intel Xeon).", "pydefect, finite-size charge corrections, 61 runs: 2 to 18 s each on 4 vCPUs, summing to 3.4 min.", "Its runs, timed or not, include those on the perfect crystal, and any on an element, but not those behind its hull of competing phases."]}}